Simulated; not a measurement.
{"formula": "PrInO3", "space_group": "Pnma", "property": "point defect", "of": {"defect": "interstitial H"}, "method": {"name": "DD-RSH-CAM supercell at one k-point, with the atoms held where r²SCAN left them after a search in PBEsol, and corrected for its size", "program": "VASP 6.6.1, with our DFT code for the band gap and the permittivities, and pydefect 0.10.1 for the correction", "known_error": "Hydrogen's levels were 0.13 eV from measured ones on average in eight semiconductors, though in wide gaps it came out deep where a shallow state is also seen."}, "notes": ["Charges from +1 to −1 were calculated, in a supercell of 80 atoms whose images lie 11.4 Å apart. There, at one mean-value k-point, away from Γ, VASP relaxed twelve defect structures with PBEsol, and then, with r²SCAN, the best at each charge that the defect held. A relaxation stops, often at its first step in the second functional, once it is predicted to gain under 4 meV more in the first or 8 meV in the second, and that gain is counted. One that runs out of steps may have up to 50 meV left. The size correction (after Kumagai and Oba) uses a static permittivity of 18 to 22 by axis.", "Only its likeliest places were calculated, so a lower one may have been missed. Only the nearest neighbours are listed, so longer bonds may be left out.", "In our tests on nine oxides of Zn, Cd or main-group metals, DD-RSH-CAM's gap was always wider than the measured one, by 0.7 eV on average. So this gap may be too wide, and levels may lie nearer one edge or both than is given.", "The remaining notes are on the crystal's structure and ground state.", "Pr is calculated as trivalent, with its 4f electrons held in the core, so their moment and levels are left out. Its PAW file is pslibrary's, regenerated with an added f projector that was set by agreement with VASP.", "Pr's filled 4f level can really lie above the anions' bands, and narrow the gap greatly.", "The gap in r²SCAN is usually too narrow, unless a real 4f level lies inside it."], "caution": "The crystal's structure or ground state is in some doubt; see the notes after the results.", "values": {"host_band_gap_eV": 5.25, "stable_charges": [1, -1], "transition_levels": [{"charges": "+1/-1", "above_valence_band_eV": 4.61, "below_conduction_band_eV": 0.64}]}, "structure": {"cell": {"a": 5.958, "b": 8.205, "c": 5.676}, "sites": [["Pr", "4c", 0.0606, 0.25, 0.4812], ["In", "4a", 0, 0, 0], ["O", "4c", 0.4526, 0.25, 0.6182], ["O", "8d", 0.1971, 0.5618, 0.6945]], "relaxed_in": "r²SCAN", "starting_structure": "a calculated one from the Materials Project"}, "ground_state": {"method": "r²SCAN", "program": "our DFT code", "energy_above_hull_meV_per_atom": 0, "magnetic_order_without_4f_moments": "none"}, "notes_on_the_results": {"notes": ["VASP then ran DD-RSH-CAM on three of the defect's structures and on the perfect cell, with the atoms held. Those are the states that were stable in r²SCAN or might become so, and the hybrid hasn't tested any other charge. The valence-band top is the perfect cell's highest level, moved by r²SCAN's step from its k-point to the true top, and the gap of 5.2 eV is DD-RSH-CAM's by our DFT code. The 4f electrons of Pr are held in the core, so any band edge, level or trapping that they would bring is left out. DD-RSH-CAM's share of exact exchange falls from 100% at short range to 23% at long range, which is the inverse of the crystal's electronic permittivity, and is half way between at 0.3 Å.", "As the Fermi level rises through the gap, the defect's charge goes from +1 to −1. (+1/−1) lies 4.61 eV above the valence-band top and 0.64 eV below the conduction-band bottom. It takes more than one electron at once (negative U), and there the charge 0 lies 0.62 eV higher by a hydrogen-like estimate.", "Counting from the valence-band top, the study from r²SCAN's energies, in HSE06's gap of 4.2 eV, has (+1/−1) at 3.85 eV. That puts (+1/−1) 0.35 eV below HSE06's conduction-band bottom.", "At a charge of +1, it has 1 O at 0.97 Å. At a charge of −1, it has 2 In at 2.14 to 2.38 Å, 2 Pr at 2.22 to 2.39 Å and 3 O at 2.25 to 2.32 Å.", "The remaining notes are on the crystal's structure and ground state.", "Learned potentials relaxed some other structures of this formula and put them higher, and DFT didn't calculate them, so one may still be lower."]}, "run_times": {"this_property": ["Our DFT code, r²SCAN DFPT permittivity and Born charges with their ground state (20 atoms, 36 k-points, 144-point k-mesh for the field's response in a reduced basis): 7.0 min on 4 vCPUs (Intel Xeon 6975P-C).", "Our DFT code, RPA@r²SCAN dielectric matrix at one q-point with its ground state (20 atoms, 2 k-points, 1,158 empty bands, 150 eV screening cutoff): 16 s on 16 vCPUs (AMD EPYC).", "Our DFT code, DD-RSH-CAM single point (20 atoms, 24 k-points): 29 s on 16 vCPUs (AMD EPYC).", "Our DFT code, DD-RSH-CAM's screened stand-in single point with band energies (20 atoms, 24 k-points, bands at 2 k-points): 2.5 min on 16 vCPUs (Intel Xeon).", "Our DFT code, r²SCAN single point (20 atoms, 36 k-points): 7 s on 4 vCPUs (AMD EPYC 9R45).", "Our DFT code, HSE06 single point with band energies (20 atoms, 24 k-points, bands at 2 k-points): 57 s on 16 vCPUs (AMD EPYC).", "Our DFT code, r²SCAN single point with band energies (20 atoms, 64 k-points, bands at 4 k-points): 18 s on 4 vCPUs (Intel Xeon 6975P-C).", "Our DFT code, r²SCAN DFPT Γ-point phonons, permittivity and Born charges with their ground state (20 atoms, 36 k-points, 144-point k-mesh for the field's response in a reduced basis): 27 min on 4 vCPUs (Intel Xeon 6975P-C).", "pydefect, finite-size charge corrections, 15 runs: 2 to 3 s each on 4 vCPUs, summing to 33 s.", "Its runs, timed or not, include those on the perfect crystal, and the semilocal search for the defect's structures."]}}